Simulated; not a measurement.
{"material": "amorphous SiO₂/largely crystalline HfO₂ with an oxide layer of 75% Al and 25% Ba", "family": "dipole layers between amorphous silica and largely crystalline hafnia", "design": {"dopant": "Ba", "codopant": "Al", "share": 75}, "added_cations_1e14_per_cm2": {"Al": 5.44, "Ba": 1.81}, "method": "Learned potentials made this structure. NEP89 quenched the two films, and PET-MAD relaxed them, and then, with every mass set to 25 u, melted the middle of the stack at 5000 K, held it at 3200 K for 4.5 ps, cooled it to 1400 K in 9 ps and then to 100 K, and relaxed it. r²SCAN at 500 eV (PAW, Γ point, dipole correction) then relaxed it for up to 12 steps, towards 0.12 eV/Å. Atoms tagged 0 stayed where the potentials put them, and those tagged 2 moved as one body. The undoped stacks' and crystalline oxides' values were calculated beforehand in the DFT code, with the same PAW files. A threshold shift is the vacuum step of a blank, which is the same stack with a layer of HfO₂, less this stack's.", "check_against_measurements": "This method missed its check: for six elements, differences between mean shifts were 0.32 V off, where 0.25 was allowed and predicting no change gives 0.44. That supports a large change's direction, and not its size. The other quantities are unchecked. Measured with Al alone, in other stacks: +40 mV for each 10¹⁴/cm² (Suarez-Segovia et al., IEEE Electron Device Letters), and +0.12 V for 0.56 nm of its oxide (Zheng et al., IEEE Transactions on Electron Devices, 2022). No measured shift was compared for Ba.", "limits": "There is no silicon channel, gate metal or fixed charge, and the layer was put at the interface by hand. The potentials have no explicit long-range electrostatics. PET-MAD's energies favour large dipoles more than r²SCAN's do, so it probably exaggerates differences between layers. The slab's free faces can set its gap. The melt's height is fixed by an assumed volume for each oxide, which the added thickness mostly repeats.", "note": "This is one small glass. Its step scatters from glass to glass by 0.6 to 1.2 V, depending on the layer, so only the mean of many is a prediction. A state's shares are as the DFT code divides it among the atoms, and another division would give other shares.", "zero_of_the_shifts": "The blank only adds HfO₂ to HfO₂, which should shift nothing, yet its vacuum step lies 0.26 ± 0.05 V from that of the stack with no layer, for an unknown cause. So the zero of these shifts is unsure by about that much, and those from the blank were mostly more negative than the measured ones.", "threshold_shift_of_all_cells_V": {"mean": -0.43, "standard_error": 0.08, "cells": 127, "mean_from_the_stack_with_no_layer": -0.165}, "r2SCAN": {"vacuum_step_hafnia_less_silica_eV": -2.166, "slab_gap_eV": 3.423, "highest_filled_state_shares": {"Si": 0.02, "O": 0.95, "Hf": 0.0, "Ba": 0.0, "Al": 0.02}, "lowest_empty_state_shares": {"Si": 0.0, "O": 0.38, "Hf": 0.61, "Ba": 0.0, "Al": 0.01}, "threshold_shift_V": 0.024, "largest_force_left_eV_per_angstrom": 0.111, "dopants": {"Al": {"effective_coordination_number": 4.07, "oxygen_bond_angstrom": 1.775, "share_of_its_oxygens_on_Si": 0.57, "share_of_its_oxygens_on_Hf": 0.43}, "Ba": {"effective_coordination_number": 6.99, "oxygen_bond_angstrom": 2.813, "share_of_its_oxygens_on_Si": 1.0, "share_of_its_oxygens_on_Hf": 0.27}}, "Si_O_Si_bridges": 37, "oxygens_on_one_Si": 22, "O_O_bonds": 0}, "structure_from_the_learned_potentials": {"cell_angstrom": [10.5, 10.5, 29.0], "elements": "Si Si O O O Si O Si Si O O Si O O Si O O O O O O Si O O Si Si Si Si O O O Si O O O O Si O Si O O O O O Si O O O Si O O Si O Si O O Si O O O Si O Si O O O O O Si O Si O Hf O Hf O O O O O O O O O Hf Hf Hf Hf O O O O O O O Hf Hf Hf O O O O O Hf Hf O O O O Hf O Hf O O O Hf O Hf Hf O Hf O O Hf O O O O Hf Hf Hf O Hf O O O O O Hf O Hf O O O O Ba O O Ba O O Al Al O Al O O Al Al O O O Al", "tags": "1101001110111000010010110100001001100010000000110111110001011111001110111111111111212121212221121122212222212222121221221212122121211121211112221111111111111111111", "positions_angstrom": [[10.166, 4.83, 14.987], [5.736, 7.52, 9.655], [6.332, 1.3, 5.315], [4.792, 4.612, 12.616], [5.314, 8.679, 8.522], [4.929, 1.329, 6.169], [3.882, 2.19, 11.714], [7.544, 2.908, 10.238], [0.149, 10.042, 15.528], [9.841, 3.925, 7.042], [6.018, 3.26, 10.69], [5.558, 1.902, 14.746], [2.108, 5.252, 12.645], [1.359, 10.039, 5.562], [8.41, 9.022, 7.509], [3.289, 8.158, 5.742], [5.456, 6.79, 6.538], [6.098, 2.453, 13.269], [3.045, 9.826, 7.755], [9.927, 9.384, 7.08], [4.5, 6.564, 10.121], [8.284, 3.799, 7.504], [2.134, 1.008, 10.157], [7.639, 1.356, 9.732], [10.483, 0.13, 6.207], [7.284, 8.831, 12.174], [7.74, 1.018, 6.089], [6.879, 6.454, 7.233], [4.402, 2.863, 6.249], [0.426, 1.409, 7.077], [10.076, 0.546, 9.916], [3.821, 6.833, 6.521], [3.861, 0.31, 5.478], [6.517, 0.895, 15.674], [8.841, 4.869, 15.975], [8.003, 7.577, 6.904], [0.567, 2.962, 7.468], [3.082, 6.84, 7.999], [0.687, 1.713, 10.175], [7.867, 2.301, 7.076], [8.279, 9.181, 9.101], [9.19, 0.723, 5.336], [6.716, 6.516, 8.852], [3.444, 5.372, 5.894], [4.472, 10.071, 8.528], [1.948, 3.514, 6.894], [0.55, 2.326, 11.666], [4.456, 0.038, 10.072], [2.856, 9.693, 6.124], [10.289, 5.124, 11.365], [8.356, 3.195, 11.584], [3.366, 5.821, 9.212], [6.428, 8.044, 11.008], [7.62, 5.692, 16.641], [8.104, 3.951, 9.096], [0.556, 2.949, 9.086], [3.469, 4.04, 6.844], [8.345, 7.772, 12.8], [7.447, 10.14, 6.871], [6.189, 9.414, 13.215], [5.17, 3.131, 12.071], [3.194, 10.254, 12.361], [1.167, 5.951, 11.513], [9.879, 3.728, 13.82], [3.98, 4.497, 8.349], [5.157, 0.792, 7.702], [2.036, 5.721, 10.102], [5.4, 3.205, 15.668], [3.412, 0.715, 11.107], [7.414, 4.981, 6.808], [8.546, 0.031, 10.05], [8.148, 10.042, 11.527], [0.495, 5.432, 19.784], [4.231, 1.087, 14.429], [4.318, 9.401, 13.827], [7.282, 10.115, 17.733], [2.574, 8.286, 17.698], [8.811, 5.257, 19.712], [0.418, 6.782, 18.486], [6.414, 5.92, 15.584], [4.577, 5.868, 18.316], [9.98, 0.039, 19.272], [2.401, 9.512, 23.676], [2.136, 10.493, 19.177], [2.398, 2.828, 22.151], [4.138, 0.657, 19.627], [5.898, 8.077, 22.156], [7.8, 7.057, 19.461], [4.149, 6.674, 21.67], [4.309, 1.105, 17.668], [9.4, 9.509, 23.681], [7.648, 9.196, 21.864], [2.398, 1.452, 23.623], [2.47, 5.315, 20.05], [6.062, 0.575, 19.961], [4.151, 0.163, 23.248], [2.674, 10.218, 16.986], [0.765, 1.638, 19.33], [2.399, 6.703, 23.626], [0.649, 9.196, 21.861], [0.652, 6.675, 21.67], [0.596, 3.72, 18.706], [0.649, 3.946, 21.858], [5.899, 2.829, 22.151], [7.65, 0.162, 23.249], [2.396, 4.261, 23.677], [7.647, 6.676, 21.67], [3.256, 3.855, 17.538], [4.148, 1.425, 21.667], [7.649, 5.412, 23.25], [0.651, 1.424, 21.665], [9.399, 2.828, 22.15], [9.241, 2.445, 20.073], [5.9, 4.257, 23.68], [4.011, 7.514, 13.433], [4.148, 5.412, 23.252], [7.65, 1.424, 21.666], [4.755, 4.898, 16.363], [0.65, 5.412, 23.249], [9.399, 6.699, 23.624], [0.733, 8.719, 18.892], [4.149, 3.946, 21.863], [2.306, 8.063, 20.142], [9.399, 8.078, 22.155], [1.694, 0.091, 15.225], [4.152, 9.199, 21.86], [9.399, 1.448, 23.619], [9.496, 0.667, 15.781], [2.4, 8.079, 22.154], [3.95, 7.633, 19.091], [0.65, 0.163, 23.247], [0.737, 7.45, 11.964], [3.885, 4.201, 19.418], [9.298, 8.186, 20.018], [5.898, 9.506, 23.685], [0.494, 9.44, 17.028], [9.4, 4.259, 23.678], [2.717, 2.487, 19.975], [7.986, 0.556, 19.54], [4.394, 9.501, 15.957], [7.683, 3.637, 19.252], [5.9, 1.446, 23.618], [7.65, 3.946, 21.861], [5.896, 6.698, 23.626], [3.524, 5.289, 15.016], [7.385, 5.378, 13.104], [10.169, 6.278, 14.327], [4.648, 9.42, 18.575], [2.025, 2.406, 13.904], [1.448, 1.695, 17.409], [7.943, 1.991, 18.034], [1.559, 3.456, 17.232], [5.536, 10.29, 17.123], [6.943, 4.656, 17.736], [10.109, 7.706, 13.299], [5.81, 3.404, 19.977], [0.912, 4.209, 15.823], [8.014, 0.852, 16.609], [3.595, 5.814, 13.349], [5.984, 7.725, 19.995], [7.961, 7.017, 17.49], [10.27, 9.068, 14.347], [9.95, 3.608, 12.073]]}, "structure_after_r2SCAN": {"cell_angstrom": [10.5, 10.5, 29.0], "elements": "Si Si O O O Si O Si Si O O Si O O Si O O O O O O Si O O Si Si Si Si O O O Si O O O O Si O Si O O O O O Si O O O Si O O Si O Si O O Si O O O Si O Si O O O O O Si O Si O Hf O Hf O O O O O O O O O Hf Hf Hf Hf O O O O O O O Hf Hf Hf O O O O O Hf Hf O O O O Hf O Hf O O O Hf O Hf Hf O Hf O O Hf O O O O Hf Hf Hf O Hf O O O O O Hf O Hf O O O O Ba O O Ba O O Al Al O Al O O Al Al O O O Al", "tags": "1101001110111000010010110100001001100010000000110111110001011111001110111111111111212121212221121122212222212222121221221212122121211121211112221111111111111111111", "positions_angstrom": [[10.195, 4.67, 14.942], [5.724, 7.516, 9.64], [6.332, 1.3, 5.315], [4.79, 4.574, 12.558], [5.314, 8.679, 8.522], [4.929, 1.329, 6.169], [3.851, 2.189, 11.638], [7.538, 2.877, 10.203], [0.267, 9.891, 15.411], [9.841, 3.925, 7.042], [6.011, 3.263, 10.624], [5.618, 1.837, 14.651], [2.102, 5.165, 12.627], [1.359, 10.039, 5.562], [8.41, 9.022, 7.509], [3.289, 8.158, 5.742], [5.456, 6.79, 6.538], [6.083, 2.378, 13.152], [3.045, 9.826, 7.755], [9.927, 9.384, 7.08], [4.49, 6.562, 10.118], [8.284, 3.799, 7.504], [2.138, 0.975, 10.067], [7.615, 1.326, 9.706], [10.483, 0.13, 6.207], [7.302, 8.804, 12.14], [7.74, 1.018, 6.089], [6.879, 6.454, 7.233], [4.402, 2.863, 6.249], [0.426, 1.409, 7.077], [10.066, 0.532, 9.872], [3.821, 6.833, 6.521], [3.861, 0.31, 5.478], [6.631, 0.826, 15.506], [8.908, 4.646, 15.976], [8.003, 7.577, 6.904], [0.567, 2.962, 7.468], [3.082, 6.84, 7.999], [0.691, 1.678, 10.125], [7.867, 2.301, 7.076], [8.279, 9.181, 9.101], [9.19, 0.723, 5.336], [6.716, 6.516, 8.852], [3.444, 5.372, 5.894], [4.472, 10.071, 8.528], [1.948, 3.514, 6.894], [0.566, 2.247, 11.632], [4.478, 0.026, 10.073], [2.856, 9.693, 6.124], [10.28, 5.03, 11.353], [8.35, 3.117, 11.556], [3.366, 5.812, 9.202], [6.431, 8.027, 10.989], [7.757, 5.608, 16.579], [8.104, 3.951, 9.096], [0.556, 2.949, 9.086], [3.469, 4.04, 6.844], [8.336, 7.71, 12.754], [7.447, 10.14, 6.871], [6.195, 9.39, 13.168], [5.154, 3.102, 11.991], [3.153, 10.274, 12.318], [1.16, 5.857, 11.486], [9.907, 3.57, 13.783], [3.98, 4.497, 8.349], [5.157, 0.792, 7.702], [2.037, 5.661, 10.086], [5.551, 3.151, 15.576], [3.393, 0.707, 11.047], [7.414, 4.981, 6.808], [8.541, 0.021, 10.038], [8.175, 10.025, 11.525], [0.684, 5.223, 19.645], [4.259, 1.042, 14.427], [4.313, 9.348, 13.72], [7.464, 10.025, 17.509], [2.791, 8.164, 17.538], [9.068, 4.998, 19.614], [0.732, 6.521, 18.287], [6.524, 5.83, 15.558], [4.654, 5.702, 18.21], [10.16, -0.23, 19.14], [2.602, 9.196, 23.529], [2.321, 10.272, 19.004], [2.6, 2.512, 22.004], [4.34, 0.476, 19.449], [6.099, 7.761, 22.009], [7.997, 6.764, 19.307], [4.35, 6.358, 21.523], [4.463, 0.939, 17.504], [9.601, 9.192, 23.534], [7.85, 8.88, 21.717], [2.599, 1.136, 23.476], [2.615, 4.96, 20.054], [6.274, 0.467, 19.763], [4.352, -0.153, 23.101], [2.811, 10.103, 16.807], [0.952, 1.398, 19.183], [2.6, 6.387, 23.479], [0.85, 8.88, 21.714], [0.853, 6.359, 21.522], [0.764, 3.472, 18.608], [0.85, 3.63, 21.711], [6.1, 2.513, 22.004], [7.851, -0.154, 23.102], [2.598, 3.945, 23.53], [7.848, 6.36, 21.523], [3.384, 3.684, 17.421], [4.349, 1.109, 21.52], [7.851, 5.096, 23.102], [0.853, 1.108, 21.518], [9.6, 2.512, 22.003], [9.408, 2.168, 19.911], [6.102, 3.941, 23.533], [3.998, 7.471, 13.318], [4.35, 5.096, 23.104], [7.852, 1.108, 21.519], [4.828, 4.817, 16.267], [0.851, 5.096, 23.101], [9.601, 6.383, 23.476], [0.945, 8.475, 18.718], [4.351, 3.63, 21.716], [2.514, 7.802, 19.986], [9.6, 7.762, 22.008], [1.813, -0.102, 15.049], [4.353, 8.882, 21.712], [9.6, 1.132, 23.472], [9.67, 0.57, 15.651], [2.601, 7.763, 22.006], [4.163, 7.507, 18.918], [0.851, -0.153, 23.1], [0.725, 7.347, 11.938], [4.055, 3.996, 19.309], [9.544, 7.827, 19.873], [6.1, 9.19, 23.538], [0.658, 9.267, 16.883], [9.601, 3.943, 23.531], [2.918, 2.216, 19.825], [8.191, 0.384, 19.314], [4.539, 9.369, 15.808], [7.861, 3.443, 19.143], [6.101, 1.13, 23.471], [7.851, 3.63, 21.714], [6.098, 6.382, 23.479], [3.599, 5.278, 14.958], [7.38, 5.326, 12.987], [10.098, 6.122, 14.276], [4.935, 9.255, 18.422], [2.043, 2.296, 13.812], [1.613, 1.51, 17.246], [8.114, 1.904, 17.834], [1.688, 3.286, 17.11], [5.706, 10.163, 16.939], [7.104, 4.725, 17.826], [10.084, 7.562, 13.25], [5.982, 3.198, 19.839], [0.988, 4.078, 15.74], [8.15, 0.791, 16.4], [3.598, 5.768, 13.277], [6.193, 7.467, 19.854], [8.227, 6.948, 17.344], [10.296, 8.908, 14.285], [9.949, 3.504, 12.041]]}, "run_times": ["melt and quench of 2 cells with the learned potential PET-MAD, 64 runs (163 atoms): 2,420 to 5,878 s each on 4 vCPUs (AMD EPYC, Intel Xeon).", "r²SCAN relaxation, 127 runs (163 atoms): 106 to 1,000 s each on 16 vCPUs (AMD EPYC, Intel Xeon).", "HSE06 single point, 4 runs (163 atoms): 404 to 1,352 s each on 16 vCPUs (AMD EPYC, Intel Xeon)."]}